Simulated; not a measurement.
{"subject": "A step of wet etching: the Si–H bond of SiH₃–H, attacked in water by ClO⁻, as an oxidant, with 3 further water molecules", "context": "The molecule can be a dissolved product of etching. The etchant is met in alkaline hypochlorite. Clusters and etchants are crossed systematically, so this needn't be a workable etch, and one step's rate isn't a film's etch rate.", "cluster_smiles": "[SiH3:1][H:2]", "etchant_smiles": "[O-:3][Cl:4]", "numbered_atoms": "1 is the centre, 2 leaves it, and 3 or an atom like it attacks, and parts from 4. Protons on N, O, S and halogens are free to move, so the names are of the starting forms.", "total_charge": -1, "method": {"search": "A learned potential (OrbMol-v2), with a correction for the solvent that we fitted to DFT, searched at random for the complexes, intermediates and saddles, with protons passing directly or by way of the other molecules. It kept only paths on which the named etchant breaks the named bond, though a water may bind the centre too, and which leave the cluster's other bonds whole. So an attack by another of the molecules, on another bond or on a capping group may be faster. Most of that search ran on a quicker network that we taught to copy the potential, which then refined the lowest. All structures are closed shells, so no path by way of radicals, or of the solid's own electrons and holes, was searched.", "structures_and_vibrations": "B3LYP-D4 in PySCF, in a C-PCM continuum of water with SMD's radii (but at least 2 Å for metals), then converged the lowest candidates, followed each saddle downhill to both its ends by relaxations in short steps, and gave the vibrations, by differences of its forces. Its basis is def2-SVP on H to F, and def2-TZVP on heavier atoms without the main groups' f functions, with diffuse functions on N, chalcogens and halogens. Every structure, vibration and energy here is from DFT or beyond. ", "energies": "Final energies are single points by PySCF, in the def2-TZVPD basis with density fitting, in SMD's continuum of water at 25 °C, with SMD18's radii for Br and I and at least 2 Å for each metal. Elements past Kr have def2's scalar-relativistic core potentials, and there is no other relativity, no spin–orbit coupling and no counterpoise correction. The second continuum is C-PCM, with 1.2 times the van der Waals radii (1.32 Å for H, and at least 2.4 Å for metals) and no surface tensions. The values in a vacuum are on the same structures. There most ions with two or more negative charges don't bind their last electrons, which only the basis holds in. CCSD(T) is a composite estimate of its basis limit in a vacuum, with ωB97M-V's solvation energy added: Hartree–Fock in quadruple zeta, MP2's correlation extrapolated from triple and quadruple zeta (both by PySCF), and Psi4's DLPNO-CCSD(T) less its local MP2 in triple zeta, with its normal cut-offs, but for a tight one on pairs and looser ones on triples. The bases are jun-cc-pV(n+d)Z for H, B to F and Al to Cl, cc-pwCVnZ for the d block, and aug-cc-pwCVnZ less its highest diffuse shell for the heavier p block, with core potentials from Cu on. The d block's outer cores and the heavier p block's d shells are correlated, and other cores are frozen. On 14 small reactions of ours, the local approximation was 0.014 eV (0.6% of their mean size) from canonical CCSD(T) on average, and at most 0.04 eV (3%), and bound every complex a little too weakly.", "charges_and_bond_orders": "Charges, Wiberg's bond orders (both in intrinsic atomic orbitals) and frontier levels are ωB97M-V's in SMD. Atoms are numbered by their lines in that point's own structure, and angles are in degrees.", "free_energies": "A free energy adds to each method's energy the zero-point and thermal terms of a rigid rotor and harmonic oscillator, with Grimme's free-rotor entropy for soft modes, at 1 mol/L. Each state is the lowest arrangement that was found for it, with no symmetry number or entropy of conformers, so values are for one bond. Changes of conformer and of hydrogen bonds, the moves of protons away from an intermediate's centre or within the reactants' and products' complexes, and a metal's uptake of water are all taken to be fast.", "barriers_and_rates": "The barrier is the largest rise in free energy along the path, from the separate reactants, their complex, or any intermediate that is reached before that rise's top. B3LYP-D4, with estimated thermal terms, judges which minima off the path are so reached. But where such a minimum seemed deep enough to raise the barrier, and its way in lay within about 30 kJ/mol of that top, ωB97M-V at 25 °C settles it for all methods. Every method's barrier is along the path that is lowest by ωB97M-V, which needn't be its own lowest. Rates are Eyring's, with no tunnelling or recrossing. The continuum is that of pure water at 25 °C at every temperature, which is a rough stand-in for a hot or concentrated bath, and its own entropy is counted in the energy. Bringing molecules together costs a gas's entropy here, so a barrier from the separate reactants probably grows too fast with temperature, by roughly 15 kJ/mol in 100 K, and these rates give no reliable activation energy."}, "known_errors": "These calculations missed their check against measurements, in every method. On 31 measured rates of molecules in water, ωB97M-V's barriers are 13 kJ/mol (17%) off on average, which is over a hundredfold in rate. It orders 49 of 53 clearly different pairs of molecules' rates rightly, but its differences are about as far off as the measured ones are large. Against 19 etch rates of Si, Ge and their compounds, each taken as one site's barrier, it's 27 kJ/mol (30%) off, and orders only 16 of 21 clear pairs rightly, so it doesn't predict selectivities. Its 22 activation energies are 30 kJ/mol (51%) too low on average. No molecule tested an oxidation, fluoride's attack on Si, or any bond of Si or Ge but Si–O, and nothing tested HfO₂, ZrO₂, a low-k film or any III–V compound but AlN. For Si–Si and Si–H bonds, ωB97M-V's barriers are 4 kJ/mol (5%) off on average against five etch rates of silicon, in baths with no oxidant. The products' complex is the lowest oxidised form that was found, which may lie further steps beyond the last saddle. The search sought only the transfer of the oxidant's O, and not of its Cl, which may be much faster. In our own tests, three new searches in place of the one, with an earlier and less thorough way of following them up, moved 102 barriers by 4 kJ/mol (6%) on average, 13 of them by over 10, and by at most 26. Converging and vibrating the structures again in a triple-zeta basis on every atom moved 21 smaller cases' barriers by 1.2 kJ/mol (1.4%) on average, and by at most 4. The forces leave out the grid's response. Adding it, on a finer grid, moved 34 structures' free energies by 0.3 kJ/mol on average (0.4% of a typical barrier), and by at most 3.", "separate_reactants": {"about": "The zero of every level is the cluster alone at 1 mol/L, and the etchant together with its waters at 1 mol/L, each in the continuum.", "cluster": {"centre": "Si1", "centre's_charge": 0.59, "centre's_neighbours": [{"atoms": "Si1–H2", "group": "H, which leaves", "length_ang": 1.484, "bond_order": 0.97, "charge": -0.15}, {"atoms": "Si1–H3", "group": "H", "length_ang": 1.484, "bond_order": 0.97, "charge": -0.15, "angle_from_the_leaving_atom": 109}, {"atoms": "Si1–H4", "group": "H", "length_ang": 1.484, "bond_order": 0.97, "charge": -0.15, "angle_from_the_leaving_atom": 109}, {"atoms": "Si1–H5", "group": "H", "length_ang": 1.484, "bond_order": 0.97, "charge": -0.15, "angle_from_the_leaving_atom": 109}], "highest_filled_eV": -12.002, "lowest_empty_eV": 1.336}, "etchant_with_its_waters": {"molecules": "OCl⁻ + 3 H₂O", "highest_filled_eV": -9.177, "imaginary_modes_counted_as_real_per_cm": ["35i"]}}, "mechanism": "oxidation in several steps", "lowest_path_found": [{"point": "the reactants' complex", "molecules": "OCl⁻ + SiH₄ + 3 H₂O", "free_energy_at_25_C_kJ_per_mol": {"ωB97M-V": 36.8, "PBE0-D3(BJ)": 35.6, "r²SCAN-D4": 35.1, "LC-ωPBE-D3(BJ)": 39.2, "CCSD(T)": 39.3, "ωB97M-V in C-PCM": 39.8}, "energy_without_thermal_terms_by_ωB97M-V_kJ_per_mol": -16.0, "centre": "Si1", "centre's_charge": 0.57, "centre's_neighbours": [{"atoms": "Si1–H2", "group": "H, which leaves", "length_ang": 1.486, "bond_order": 0.95, "charge": -0.15}, {"atoms": "Si1–H8", "group": "H", "length_ang": 1.481, "bond_order": 0.96, "charge": -0.15, "angle_from_the_leaving_atom": 109}, {"atoms": "Si1–H9", "group": "H", "length_ang": 1.481, "bond_order": 0.96, "charge": -0.15, "angle_from_the_leaving_atom": 109}, {"atoms": "Si1–H10", "group": "H", "length_ang": 1.483, "bond_order": 0.96, "charge": -0.15, "angle_from_the_leaving_atom": 109}]}, {"point": "held point 1", "what": "No lower saddle was found for this part, in which Si1–O3 forms. In its place this is the structure relaxed with Si1–O3 held apart, from which DFT falls to the bonded side when it's let go.", "force_left_on_that_bond_eV_per_ang": 0.0, "free_energy_at_25_C_kJ_per_mol": {"ωB97M-V": 57.7, "PBE0-D3(BJ)": 58.6, "r²SCAN-D4": 58.7, "LC-ωPBE-D3(BJ)": 61.8, "CCSD(T)": 59.9, "ωB97M-V in C-PCM": 62.8}, "energy_without_thermal_terms_by_ωB97M-V_kJ_per_mol": 6.4, "centre": "Si1", "centre's_charge": 0.57, "centre's_neighbours": [{"atoms": "Si1–H2", "group": "H, which leaves", "length_ang": 1.483, "bond_order": 0.96, "charge": -0.15}, {"atoms": "Si1–O3", "group": "O(Cl)", "length_ang": 3.37, "bond_order": 0, "charge": -0.87, "hydrogen_bonds_accepted": 1, "angle_from_the_leaving_atom": 72}, {"atoms": "Si1–H8", "group": "H", "length_ang": 1.488, "bond_order": 0.95, "charge": -0.16, "angle_from_the_leaving_atom": 108}, {"atoms": "Si1–H9", "group": "H", "length_ang": 1.48, "bond_order": 0.96, "charge": -0.15, "angle_from_the_leaving_atom": 110}, {"atoms": "Si1–H10", "group": "H", "length_ang": 1.481, "bond_order": 0.96, "charge": -0.15, "angle_from_the_leaving_atom": 110}]}, {"point": "intermediate 1", "what": "an adduct", "molecules": "SiH₄OCl⁻ + 3 H₂O", "free_energy_at_25_C_kJ_per_mol": {"ωB97M-V": 49.7, "PBE0-D3(BJ)": 50.5, "r²SCAN-D4": 48.1, "LC-ωPBE-D3(BJ)": 56.8, "CCSD(T)": 53.1, "ωB97M-V in C-PCM": 45.7}, "energy_without_thermal_terms_by_ωB97M-V_kJ_per_mol": -3.8, "centre": "Si1", "centre's_charge": 0.63, "centre's_neighbours": [{"atoms": "Si1–H2", "group": "H, which leaves", "length_ang": 1.494, "bond_order": 0.9, "charge": -0.19}, {"atoms": "Si1–O3", "group": "O(Cl)", "length_ang": 2.091, "bond_order": 0.25, "charge": -0.76, "hydrogen_bonds_accepted": 1, "angle_from_the_leaving_atom": 77}, {"atoms": "Si1–H8", "group": "H", "length_ang": 1.49, "bond_order": 0.93, "charge": -0.19, "angle_from_the_leaving_atom": 120}, {"atoms": "Si1–H9", "group": "H", "length_ang": 1.537, "bond_order": 0.83, "charge": -0.26, "angle_from_the_leaving_atom": 97}, {"atoms": "Si1–H10", "group": "H", "length_ang": 1.49, "bond_order": 0.93, "charge": -0.18, "angle_from_the_leaving_atom": 120}]}, {"point": "saddle 1", "what": "Between the two ends of its descents, H2–O3 forms, Si1–H2 breaks and O3–Cl4 breaks.", "unstable_mode_per_cm": "628i", "that_mode_mostly_changes": ["H2–O3"], "free_energy_at_25_C_kJ_per_mol": {"ωB97M-V": 93.8, "PBE0-D3(BJ)": 75.2, "r²SCAN-D4": 50.6, "LC-ωPBE-D3(BJ)": 119.0, "CCSD(T)": 89.4, "ωB97M-V in C-PCM": 90.4}, "energy_without_thermal_terms_by_ωB97M-V_kJ_per_mol": 44.5, "centre": "Si1", "centre's_charge": 0.76, "centre's_neighbours": [{"atoms": "Si1–H2", "group": "H, which leaves", "length_ang": 1.582, "bond_order": 0.63, "charge": -0.12}, {"atoms": "Si1–O3", "group": "O(Cl)", "length_ang": 1.798, "bond_order": 0.46, "charge": -0.68, "hydrogen_bonds_accepted": 1, "angle_from_the_leaving_atom": 61}, {"atoms": "Si1–H8", "group": "H", "length_ang": 1.534, "bond_order": 0.82, "charge": -0.24, "angle_from_the_leaving_atom": 90}, {"atoms": "Si1–H9", "group": "H", "length_ang": 1.494, "bond_order": 0.9, "charge": -0.21, "angle_from_the_leaving_atom": 123}, {"atoms": "Si1–H10", "group": "H", "length_ang": 1.494, "bond_order": 0.91, "charge": -0.2, "angle_from_the_leaving_atom": 123}], "other_changing_bonds": [{"atoms": "H2–O3", "length_ang": 1.737, "bond_order": 0.2}, {"atoms": "O3–Cl4", "length_ang": 1.956, "bond_order": 0.72}]}, {"point": "the products' complex", "molecules": "SiH₄O + Cl⁻ + 3 H₂O", "free_energy_at_25_C_kJ_per_mol": {"ωB97M-V": -377.0, "PBE0-D3(BJ)": -372.9, "r²SCAN-D4": -374.7, "LC-ωPBE-D3(BJ)": -374.8, "CCSD(T)": -381.7, "ωB97M-V in C-PCM": -383.0}, "energy_without_thermal_terms_by_ωB97M-V_kJ_per_mol": -445.7, "centre": "Si1", "centre's_charge": 1.04, "centre's_neighbours": [{"atoms": "Si1–H2", "group": "H(O), which leaves", "length_ang": 2.329, "bond_order": 0, "charge": 0.39}, {"atoms": "Si1–O3", "group": "OH", "length_ang": 1.655, "bond_order": 0.75, "charge": -0.89, "hydrogen_bonds_accepted": 2}, {"atoms": "Si1–H8", "group": "H", "length_ang": 1.48, "bond_order": 0.93, "charge": -0.17}, {"atoms": "Si1–H9", "group": "H", "length_ang": 1.485, "bond_order": 0.91, "charge": -0.19}, {"atoms": "Si1–H10", "group": "H", "length_ang": 1.485, "bond_order": 0.91, "charge": -0.19}]}], "barrier": {"at_25_C_kJ_per_mol": {"ωB97M-V": 93.8, "PBE0-D3(BJ)": 75.2, "r²SCAN-D4": 58.7, "LC-ωPBE-D3(BJ)": 119.0, "CCSD(T)": 89.4, "ωB97M-V in C-PCM": 90.4}, "range_over_the_methods_kJ_per_mol": 60.3, "that_range_as_percent_of_ωB97M-V's_barrier": 64, "by_ωB97M-V_it_runs": "from the separate reactants to saddle 1", "its_parts_by_ωB97M-V_kJ_per_mol": {"energy_in_a_vacuum": 16.0, "the_continuum": 28.4, "zero_point_energy": 6.7, "thermal_enthalpy": -2.3, "minus_T_times_entropy": 44.9}, "the_same_rise_by_the_structures'_B3LYP-D4_kJ_per_mol": 83.2}, "rates": [{"celsius": 25, "barrier_by_ωB97M-V_kJ_per_mol": 93.8, "log10_of_the_rate_per_second_with_1_mol_per_L_of_etchant": {"ωB97M-V": -3.6, "PBE0-D3(BJ)": -0.4, "r²SCAN-D4": 2.5, "LC-ωPBE-D3(BJ)": -8.1, "CCSD(T)": -2.9, "ωB97M-V in C-PCM": -3.1}, "log10_of_the_dilute_rate_constant_from_the_separate_reactants_by_ωB97M-V_L_per_mol_s": -3.6}, {"celsius": 80, "barrier_by_ωB97M-V_kJ_per_mol": 101.7, "log10_of_the_rate_per_second_with_1_mol_per_L_of_etchant": {"ωB97M-V": -2.2, "PBE0-D3(BJ)": 0.6, "r²SCAN-D4": 3.0, "LC-ωPBE-D3(BJ)": -5.9, "CCSD(T)": -1.5, "ωB97M-V in C-PCM": -1.7}}], "another_path": {"mechanism": "oxidation in one step", "points": ["the reactants' complex", {"point": "saddle 2", "what": "Between the two ends of its descents, Si1–O3 forms, H2–O3 forms, Si1–H2 breaks and O3–Cl4 breaks.", "unstable_mode_per_cm": "656i", "that_mode_mostly_changes": ["H2–O3"], "free_energy_at_25_C_kJ_per_mol": {"ωB97M-V": 98.3, "PBE0-D3(BJ)": 78.8, "r²SCAN-D4": 50.2, "LC-ωPBE-D3(BJ)": 124.8, "CCSD(T)": 89.8, "ωB97M-V in C-PCM": 91.6}, "energy_without_thermal_terms_by_ωB97M-V_kJ_per_mol": 44.4, "centre": "Si1", "centre's_charge": 0.77, "centre's_neighbours": [{"atoms": "Si1–H2", "group": "H, which leaves", "length_ang": 1.593, "bond_order": 0.6, "charge": -0.11}, {"atoms": "Si1–O3", "group": "O(Cl)", "length_ang": 1.797, "bond_order": 0.46, "charge": -0.65, "hydrogen_bonds_accepted": 2, "angle_from_the_leaving_atom": 60}, {"atoms": "Si1–H8", "group": "H", "length_ang": 1.492, "bond_order": 0.91, "charge": -0.2, "angle_from_the_leaving_atom": 123}, {"atoms": "Si1–H9", "group": "H", "length_ang": 1.492, "bond_order": 0.91, "charge": -0.2, "angle_from_the_leaving_atom": 122}, {"atoms": "Si1–H10", "group": "H", "length_ang": 1.53, "bond_order": 0.82, "charge": -0.23, "angle_from_the_leaving_atom": 89}], "other_changing_bonds": [{"atoms": "H2–O3", "length_ang": 1.708, "bond_order": 0.22}, {"atoms": "O3–Cl4", "length_ang": 1.982, "bond_order": 0.69}]}, "the products' complex"], "barrier_at_25_C_kJ_per_mol": {"ωB97M-V": 98.3, "PBE0-D3(BJ)": 78.8, "r²SCAN-D4": 50.2, "LC-ωPBE-D3(BJ)": 124.8, "CCSD(T)": 89.8, "ωB97M-V in C-PCM": 91.6}}, "net_reaction": {"about": "That bond's reaction with the neutral reagent, between separate molecules in the continuum with no explicit water, each at 1 mol/L but for water, which is pure. The path's own products may differ from these, as by taking up water. Against eight measured equilibria, ωB97M-V's net reactions are 28 kJ/mol (109%) too favourable for the four in which HF replaces a borate's OH, and 6 (47%) off on average for the rest.", "smiles": "OCl + [SiH4] >> Cl + O[SiH3]", "free_energy_at_25_C_kJ_per_mol": {"ωB97M-V": -327.8, "PBE0-D3(BJ)": -322.7, "r²SCAN-D4": -326.4, "LC-ωPBE-D3(BJ)": -332.2, "CCSD(T)": -334.4, "ωB97M-V in C-PCM": -328.1}, "energy_without_thermal_terms_by_ωB97M-V_kJ_per_mol": -335.4}, "starts_in_the_search": 8605, "series": ["Si–H, with H or SiH₃ on the centre, in which what changes is the number of SiH₃ groups on the centre", "Si–H, with H or GeH₃ on the centre, in which what changes is the number of GeH₃ groups on the centre", "Si–H, with H or OH on the centre, in which what changes is the number of OH groups on the centre", "Si–H, with H or F on the centre, in which what changes is the number of F groups on the centre", "Si–H, with H or NH₂ on the centre, in which what changes is the number of NH₂ groups on the centre", "Si–H, with H or CH₃ on the centre, in which what changes is the number of CH₃ groups on the centre", "SiH₃–H with each etchant"], "structures_ang": {"the separate cluster": ["Si 0.000 0.000 0.000", "H 0.096 1.354 0.601", "H 1.251 -0.303 -0.740", "H -0.196 -1.005 1.074", "H -1.151 -0.045 -0.936"], "the reactants' complex": ["Si 1.112 2.106 -0.154", "H 1.907 2.880 0.835", "O -1.221 -1.230 -1.442", "Cl -0.904 0.070 -2.496", "O -2.229 -0.303 0.801", "O 0.081 -1.267 2.101", "O 1.029 -2.121 -0.415", "H -0.261 1.922 0.371", "H 1.761 0.793 -0.372", "H 1.066 2.863 -1.429", "H -1.865 -0.614 -0.089", "H -2.158 0.663 0.777", "H -0.761 -0.890 1.759", "H 0.512 -1.603 1.283", "H 0.196 -1.759 -0.859", "H 1.735 -1.509 -0.672"], "held point 1": ["Si -2.040 0.598 1.074", "H -2.214 2.057 1.271", "O 0.074 2.181 -1.020", "Cl -0.110 1.259 -2.435", "O 0.025 -1.787 -1.296", "O 2.221 1.340 0.271", "O 1.787 -1.440 0.800", "H -2.980 -0.110 1.985", "H -0.659 0.192 1.420", "H -2.367 0.220 -0.319", "H -0.093 -0.881 -1.647", "H -0.860 -2.053 -1.001", "H 1.398 1.627 -0.233", "H 2.084 0.391 0.471", "H 1.159 -1.627 0.062", "H 2.575 -1.967 0.596"], "intermediate 1": ["Si -0.163 -2.843 -0.495", "H -1.516 -2.227 -0.645", "O 0.240 -0.792 -0.413", "Cl 1.877 -0.366 -0.181", "O 1.124 2.722 -1.158", "O -0.780 3.041 0.931", "O -1.097 0.345 1.602", "H 0.468 -2.913 0.853", "H -0.618 -4.308 -0.580", "H 0.774 -2.864 -1.654", "H 1.491 1.847 -0.935", "H 1.879 3.326 -1.088", "H -0.123 2.985 0.205", "H -0.926 2.102 1.191", "H -0.614 -0.107 0.851", "H -2.017 0.053 1.514"], "saddle 1": ["Si -2.108 0.949 0.539", "H -1.183 2.010 1.261", "O -0.687 1.596 -0.351", "Cl -0.326 0.985 -2.173", "O 0.255 -2.021 -1.103", "O 1.879 1.260 0.768", "O 2.472 -1.479 0.449", "H -3.009 0.897 1.779", "H -1.766 -0.503 0.464", "H -3.151 1.315 -0.466", "H 0.053 -1.143 -1.487", "H -0.478 -2.178 -0.486", "H 0.981 1.351 0.380", "H 2.106 0.310 0.656", "H 1.707 -1.730 -0.125", "H 3.255 -1.619 -0.105"], "the products' complex": ["Si 2.055 0.826 1.204", "H -0.154 0.579 0.508", "O 0.760 0.181 0.399", "Cl -2.737 -1.106 -1.516", "O 0.216 -0.191 -2.385", "O -0.466 -2.408 0.355", "O -1.745 1.023 0.546", "H 3.236 0.030 0.801", "H 1.868 0.740 2.675", "H 2.257 2.250 0.832", "H 0.561 -0.050 -1.480", "H -0.708 -0.479 -2.225", "H 0.087 -1.606 0.444", "H -1.204 -2.104 -0.215", "H -2.148 0.406 -0.115", "H -1.877 1.909 0.175"], "saddle 2": ["Si -1.787 -0.204 1.513", "H -0.198 -0.119 1.581", "O -0.835 -0.051 -0.002", "Cl -1.761 0.009 -1.753", "O 2.739 0.229 -1.521", "O 0.896 2.075 -0.420", "O 1.063 -1.924 -0.756", "H -2.662 0.990 1.323", "H -2.503 -1.471 1.185", "H -1.830 -0.290 3.040", "H 2.165 0.950 -1.182", "H 2.235 -0.582 -1.290", "H 0.492 2.668 -1.071", "H 0.221 1.372 -0.261", "H 1.408 -2.340 0.049", "H 0.357 -1.312 -0.438"]}, "run_times": ["search by a learned potential (OrbMol-v2) plus a model of solvation, 2 runs (11 to 16 atoms): 164 to 1,179 s each on 16 vCPUs (AMD EPYC).", "convergence of saddles, with the descents to their ends, by B3LYP-D4 in C-PCM water, in PySCF, 3 runs (16 atoms): 273 to 386 s each on 4 vCPUs (AMD EPYC).", "relaxation of the lowest candidates by B3LYP-D4 in C-PCM water, in PySCF, 9 runs (2 to 16 atoms): 15 to 242 s each on 4 vCPUs (AMD EPYC, Intel Xeon).", "vibrations by B3LYP-D4 in C-PCM water, in PySCF, 6 runs (16 atoms): 102 to 204 s each on 16 vCPUs (AMD EPYC).", "search by a learned potential (OrbMol-v2) plus a model of solvation, 4 runs (2 to 6 atoms): 9 to 51 s each on 4 vCPUs (AMD EPYC).", "vibrations by B3LYP-D4 in C-PCM water, in PySCF, 5 runs (2 to 11 atoms): 7 to 135 s each on 4 vCPUs (AMD EPYC).", "def2-TZVPD single points in PySCF, in four functionals in SMD water, and in ωB97M-V also in C-PCM and a vacuum, 11 runs (2 to 16 atoms): 9 to 310 s each on 4 vCPUs (AMD EPYC, Intel Xeon)."]}